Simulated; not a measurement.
{"formula": "BiScS3", "space_group": "R3c", "property": "barrier to an ion's migration", "of": {"ion": "Sc", "charge": 3, "mechanism": "interstitial", "path": "the easiest"}, "method": {"name": "r²SCAN in a supercell, on paths from nudged elastic bands in the learned potential PET-MAD", "program": "The DFT code, with UPET 0.3.1 and ASE 3.30 for the paths", "known_error": "For insulators' own interstitials we have compared only four barriers with measurements, and plain r²SCAN was 0.2 to 0.4 eV too low for F in three fluorites, and 0.06 for Ag in AgBr; the highest of those barriers is about 1.0 eV."}, "notes": ["The barrier is the least energy, above the lowest form of one isolated interstitial, at which the hops that were found join into an endless path. The energy to make the interstitial, its binding to other defects, and zero-point motion are left out.", "The potential's own figures, the hops' lengths and the size corrections come from structures that the learned potential PET-MAD relaxed and DFT didn't. The potential was trained on r²SCAN, and has no notion of charge.", "Each energy has its own size correction, for the strain between the defect and its periodic copies, which the potential finds in a cell of 320 atoms.", "The search follows a limited number of forms and hops, and can miss a lower path.", "Fixed settings of the search for hops, unless a run says otherwise: BFGS relaxes the defect's forms to 0.015 eV/Å or for 150 steps, whichever comes first. Each hop is first relaxed halfway along, in up to 5 of the roomiest ways past the atoms in between. Only hops that may bear on a barrier, and a few more, get a band, by one of those ways. Another way gets one only if its middle lies below that band's top, so a lower way can be missed. A band starts with 5 to 9 images between its ends, and has springs of 1 eV/Å² and the improved tangent. FIRE moves it to 0.3 eV/Å or for 25 steps, and then, with its top image climbing and looser limits for the others, to 0.04 eV/Å or for 80 steps. A band that passes a resting place is split there. A top image that hasn't settled is then moved on its own, by BFGS. A hop is given up if its ends relax to other places, if over 0.12 eV/Å is left on its top image, or if an atom jumps over 2.2 Å between images. In a larger cell BFGS relaxes each form and saddle to 0.01 eV/Å or for 110 steps, with a saddle kept from moving along its unstable mode, or along its band if none is found. It counts as lost there if its fastest atom's distance to one of its 4 nearest neighbours changes by over 0.3 Å. Any band still running 120 minutes into the search is stopped, and so is any relaxation at 180 minutes.", "Fixed settings of the denser bands in PET-MAD: up to 12 hops that still have no saddle, and may decide the easiest path or the barrier that was asked for, get such bands from two starts, and keep the lower. Those have 7 to 35 images between their ends, whatever number the run has set, and springs of 5 eV/Å². FIRE moves them whole for up to 250 steps, and only then do their top images climb, by BFGS. They are given up 220 minutes into the search, and in this potential the search's other two limits on time are 180 minutes longer than usual.", "Fixed settings of DFT's correction of a hop: it takes up to 10 quasi-Newton steps, which start from the potential's force constants and move no atom over 0.2 Å. They end once the next is predicted to change the energy by under 0.02 eV, or 0.06 after the last that is allowed, and that change is added. A saddle whose first forces reach 0.15 eV/Å (rms) is also tested by a step off it, if any step is left.", "The values leave out spin–orbit coupling.", "The remaining notes are on the crystal's structure and ground state.", "Without spin–orbit coupling, the gap in r²SCAN of a compound of Pb, Bi or Po can be far wider than the real one, as it is in PbTe and Bi₂Te₃.", "With spin–orbit coupling a gap in r²SCAN is usually too narrow, so it needn't be nearer the real one than the gap without."], "values": {"barrier_eV": 1.81, "path_crosses_the_crystal": "in all three directions", "hops_calculated_in_DFT": [{"between": "form A and form B", "length_Å": 2.97, "saddle_above_the_lowest_form_eV": 1.81}], "neighbours_of_the_moving_ion": {"at_the_limiting_saddle": "5 S at 2.43 to 2.82 Å and 1 Bi at 2.99 Å", "nearest_other_atom_there": "Sc at 3.23 Å", "nearest_S_there_had_they_not_moved": "1.99 to 3.53 Å"}, "size_correction_in_the_barrier_eV": 0.08, "by_the_learned_potential_alone": {"barrier_eV": 1.61, "energies_along_the_limiting_hop_without_size_correction_eV": [0.0, 0.46, 0.89, 1.14, 1.18, 1.38, 1.53, 1.39, 1.05], "limiting_hop_bows_by_Å": 1.2}}, "structure": {"cell": {"a": 6.83, "c": 17.834}, "sites": [["Bi", "6a", 0, 0, 0], ["Sc", "6a", 0, 0, 0.1996], ["S", "18b", 0.0614, 0.3481, 0.2727]], "relaxed_in": "r²SCAN", "starting_structure": "a calculated one, made by putting other elements into a structure from the Materials Project or the Crystallography Open Database and relaxing it with the learned potential PET-OMat"}, "ground_state": {"method": "r²SCAN", "program": "dft", "energy_above_hull_meV_per_atom": 38, "magnetic_order": "none"}, "notes_on_the_results": {"notes": ["The supercell has 80 atoms and repeats every 13.7 Å, with the crystal's lattice held. The interstitial is made by adding Sc³⁺, against a uniform background charge, so no polaron goes with it. A real interstitial may take a lower charge than that.", "As the potential relaxes it, without DFT, the interstitial can rest in several forms. Form A is at (0.00, 0.00, 0.36), with 6 S at 2.58 to 2.71 Å, 1 Bi at 3.08 Å and 1 Sc at 3.22 Å. Form B, which is 1.06 eV higher, is at (0.01, 0.27, 0.44), with 5 S at 2.44 to 2.72 Å, 1 Bi at 2.93 Å and 2 Sc at 3.14 to 3.25 Å.", "The path also needs 1 other kind of hop, with a lower saddle, which this calculation left to the potential.", "On the potential's interstitial and saddle, r²SCAN found forces of 0.12 eV/Å (rms). Relaxing them in r²SCAN moved atoms by up to 0.13 Å. That took 1 step for the interstitial and 2 steps for the saddle.", "Of 11 candidate hops, the potential has a finished band for 7. With no correction for the cell's size, it has the limiting hop's top at 1.53 eV. The lowest hops that this calculation left to the potential are one from form A to form B, of 2.24 Å, with its top at 1.10 eV; one from form B to form B, of 3.98 Å, at 1.46 eV; one from form A to form B, in which 2 atoms move, but not in step, by 3.12 and 2.89 Å, at 2.19 eV. Those with no finished band include one from form B to form B, in which 2 atoms move, by 2.81 and 2.81 Å, whose roughly relaxed middle lies at 2.37 eV.", "In the supercell the potential has 1.53 eV for the saddle that limits its own easiest path, and on the same structures, with no atom moved, a second potential, PET-OMat, has 1.54 eV."]}, "run_times": {"this_property": ["The learned potential PET-MAD, relaxations and nudged elastic bands for an interstitial's hops, then single points of the smaller cell in PET-OMat (81 atoms, at least 7 paths, minima and saddles relaxed again with 321 atoms): 3.4 h on 16 vCPUs (AMD EPYC).", "The learned potential PET-MAD, finite-difference Hessian to precondition DFT's steps, 2 runs (81 atoms): 53 to 55 s each on 4 vCPUs (Intel Xeon).", "r²SCAN single point, 5 runs (81 atoms, 1 k-point, charged cell): 27 to 46 s each on 4 vCPUs (AMD EPYC), summing to 3.0 min.", "Together these used 55 vCPU-hours."]}}